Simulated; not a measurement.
{"formula": "MgScGaO4", "space_group": "Imma", "property": "point defect", "of": {"defect": "Pr on Sc's site"}, "method": {"name": "HSE06 supercell at one k-point, with the atoms held where r²SCAN left them after a search in PBEsol, and corrected for its size, with the 4f electrons of Pr held in the core, as many as Pr³⁺ has", "program": "VASP 6.6.1, with our DFT code for the band gap and the permittivities, and pydefect 0.10.1 for the correction", "known_error": "This sort of defect wasn't checked systematically, but donors' levels deeper than 0.1 eV were 0.3 eV from measured ones on average, and anion vacancies' 0.5 eV; any level at which the 4f shell of Pr gains or loses an electron is missing, and so is any charge that needs one; it binds localised holes less deeply than our study in r²SCAN, by up to 2 eV in the widest gaps."}, "notes": ["Charges from +2 to −2 were calculated, in a supercell of 84 atoms whose images lie 10.3 Å apart. There, at one mean-value k-point, away from Γ, VASP relaxed 16 defect structures with PBEsol, and then, with r²SCAN, the best at each charge that the defect held. A relaxation stops, often at its first step in the second functional, once it is predicted to gain under 4 meV more in the first or 8 meV in the second, and that gain is counted. One that runs out of steps may have up to 50 meV left. The size correction (after Kumagai and Oba) uses a static permittivity of 11.2 to 12.2 by axis.", "An electron that might trap itself beside it wasn't sought.", "The remaining notes are on the crystal's structure and ground state.", "The gap in r²SCAN is typically 20 to 30% too narrow, by our tests."], "caution": "Some of these results are doubtful; see the notes after them.", "values": {"stable_charges": null, "transition_levels": null}, "structure": {"cell": {"a": 5.943, "b": 6.068, "c": 8.454}, "sites": [["Mg", "4c", 0.25, 0.25, 0.25], ["Sc", "4a", 0, 0, 0], ["Ga", "4e", 0, 0.25, 0.6293], ["O", "8h", 0, 0.007, 0.2468], ["O", "8i", 0.2435, 0.25, 0.0031]], "relaxed_in": "r²SCAN", "starting_structure": "a calculated one from the Alexandria database"}, "ground_state": {"method": "r²SCAN", "program": "our DFT code", "energy_above_hull_meV_per_atom": 36, "magnetic_order": "none"}, "notes_on_the_results": {"notes": ["VASP then ran HSE06 on two of the defect's structures and on the perfect cell, with the atoms held. Those are the states that were stable in r²SCAN or might become so, and the hybrid hasn't tested any other charge. The valence-band top is the perfect cell's highest level, moved by r²SCAN's step from its k-point to the true top, and the gap of 4.8 eV is HSE06's by our DFT code.", "Its levels in HSE06 aren't settled, since the study in r²SCAN, with self-interaction taken out, traps a hole on it, and the hybrid binds it less than that study does, and by under 0.6 eV if at all, on a structure from that study.", "Counting from the valence-band top, the study from r²SCAN's energies, in the same gap, has (+1/0) at 0.76 eV. That study's energy at a charge of +1 isn't plain r²SCAN's, whose self-interaction tends to spread a carrier. The trapped hole's energy is taken from its orbital, as calculated in the same structure without that carrier.", "These further numbers aren't settled. By HSE06's own states, at +1 and 0, (+1/0) lies 0.25 eV above the valence-band top."]}, "run_times": {"this_property": ["Our DFT code, r²SCAN single point (14 atoms, 4×4×4 k-mesh): 8 s on 4 vCPUs (Intel Xeon).", "Our DFT code, HSE06 single point with band energies (14 atoms, 45 k-points, bands at 2 k-points): 18 s on 16 vCPUs (AMD EPYC).", "Our DFT code, r²SCAN single point with band energies (14 atoms, 5×5×5 k-mesh, bands at 4 k-points): 10 s on 4 vCPUs (Intel Xeon).", "Our DFT code, r²SCAN DFPT Γ-point phonons, permittivity and Born charges with their ground state (14 atoms, 4×4×4 k-mesh, further k-points of its own for the field's response): 21 s on 16 vCPUs (AMD EPYC).", "pydefect, finite-size charge corrections, 21 runs: 1 to 3 s each on 4 vCPUs, summing to 34 s.", "Its runs, timed or not, include those on the perfect crystal, and the semilocal search for the defect's structures."]}}